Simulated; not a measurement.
{"material": "amorphous Hf₀.₆Si₀.₄O₁.₄₅N₀.₃₆ on InAlAs₂", "family": "amorphous insulators on silicon, germanium and other cubic channels", "design": {"channel": "InAlAs2", "host": "Hf", "guest": "Si", "share": 0.4, "nitrogen": 0.2}, "what": "one periodic stack of amorphous Hf₀.₆Si₀.₄O₁.₄₅N₀.₃₆ and InAlAs₂(001), with two interfaces", "formula": "Al24Hf32In24As40N22O85Si21", "method": "A stack is periodic, with two abrupt interfaces on InAlAs₂(001), and has no native oxide, interlayer, hydrogen or fixed charge. Both of the channel's faces end in Al and In. The insulator has just enough extra anions to take the electrons of the faces' cut bonds. The channel is an unstrained, ordered cell of eight atoms, and not a random alloy. The insulator was melted and quenched between the faces by the learned potential PET-MAD, with every mass set to 25 u, under restraints that keep the channel whole, its back bonds free of anions, the anions apart and the film unpolarised. Then r²SCAN relaxed it for up to about eight steps at one k-point, with the channel's inner planes held, and lined up the two sides by the potentials at their atoms. The insulator's edges are medians over 6 cells of the glass alone, which PET-MAD quenched and r²SCAN relaxed. They are from PBE0 with 1/ε∞ of exact exchange, in one snapshot of PET-MAD's zero-point and 300 K vibrations. The channel's edges are HSE06's at r²SCAN's lattice, with the valence edge raised as spin–orbit coupling raises r²SCAN's. The code is our DFT code, but for the channel's lattice and spin–orbit shift and the glass's ε∞, which are VASP's.", "check_against_measurements": {"summary": "This method failed its check, against internal photoemission from one group on 12 channels and photoemission from seven groups on silicon. Between channels, a change in the insulator's conduction edge over the channel's valence edge was 0.68 eV off (root mean square), where 0.5 was allowed and predicting no change gives 0.70. A change of insulator was 0.69 eV off for electrons, against 0.64, and 0.87 for holes, against 0.92. Without silica, both were about twice as far off as predicting no change. Against internal photoemission, the conduction edges of insulators other than silica lay 0.5 eV too low on silicon, on average, and 0.5 eV too high on germanium. Barriers for holes were 0.7 eV too high on average, and Al₂O₃'s and HfO₂'s on silicon 0.9 to 2.3 eV too high. Nine of the alloy channels weren't compared, SiGe among them. The channel's gap, which the barrier for electrons subtracts, is unchecked, as are the density, the permittivity and the bonds.", "properties": {}}, "caveats": ["The potential feels no long-range field, and it sets where the ions near the interface end up, and so the interface's dipole. Melting eight pairs again in r²SCAN moved their mean barriers by up to 0.7 eV, and the standard errors leave that out.", "A stack has a gap if r²SCAN gives it over 0.3 eV at its one k-point. The others are averaged in, and the mean is unsound if they are the majority.", "By our own rule, a cell is partly crystallised if its cations' strongest Bragg peak is over half a perfect crystal's. Glassy ones have 0.15 to 0.4 of it, and some lie between.", "The hybrid's gaps of these glasses can miss those of real films by about 2 eV either way. Silica's is 9.9 eV against a measured 8.9 (Afanas'ev and Stesmans, 2000)."], "this_stack": {"electron_barrier_ev": 1.647, "hole_barrier_ev": 2.722, "r2scan_gap_at_one_k_point_ev": 1.662}, "mean_of_all_stacks": {"electron_barrier_ev": 1.953, "hole_barrier_ev": 2.42, "percent_with_a_gap": 100.0}, "partly_crystallised": false, "strongest_bragg_peak_of_the_cations": 0.17, "mean_atom_of_the_channel_faces": {"bonds_to_insulator_anions": 2.0, "bonds_to_insulator_cations": 0.062, "bonds_along_the_face": 0.0, "share_with_under_four_bonds": 0.062}, "largest_force_left_ev_angstrom": 0.177, "quench_ps": 13.8, "structure_from_learned_potential": {"lattice_angstrom": [[11.771, 0.0, 0.0], [0.0, 11.771, 0.0], [0.0, 0.0, 32.159]], "sites_fractional": [["Al", 0.0114, 0.0191, 0.4457], ["In", 0.2217, 0.2198, 0.4439], ["Al", 0.0272, 0.514, 0.4643], ["In", 0.2267, 0.7253, 0.4516], ["Al", 0.5402, 0.018, 0.4601], ["In", 0.744, 0.2333, 0.469], ["Al", 0.5627, 0.4953, 0.466], ["In", 0.7995, 0.8032, 0.46], ["As", 0.1181, 0.3896, 0.4107], ["As", 0.3983, 0.1233, 0.413], ["As", 0.1172, 0.873, 0.406], ["As", 0.4024, 0.6194, 0.4176], ["As", 0.6237, 0.3604, 0.414], ["As", 0.8809, 0.1429, 0.4096], ["As", 0.6247, 0.8722, 0.4134], ["As", 0.8961, 0.631, 0.4177], ["Al", 0.0009, 0.2576, 0.3655], ["In", 0.2577, 0.0019, 0.3652], ["Al", 0.9987, 0.7481, 0.3649], ["In", 0.2634, 0.51, 0.3667], ["Al", 0.5019, 0.2526, 0.3662], ["In", 0.752, 0.005, 0.3668], ["Al", 0.502, 0.7484, 0.3683], ["In", 0.7528, 0.5022, 0.3701], ["As", 0.1142, 0.125, 0.3203], ["As", 0.3858, 0.375, 0.3203], ["As", 0.1142, 0.625, 0.3203], ["As", 0.3858, 0.875, 0.3203], ["As", 0.6142, 0.125, 0.3203], ["As", 0.8858, 0.375, 0.3203], ["As", 0.6142, 0.625, 0.3203], ["As", 0.8858, 0.875, 0.3203], ["Al", 0.0, 0.0, 0.2745], ["In", 0.25, 0.25, 0.2745], ["Al", 0.0, 0.5, 0.2745], ["In", 0.25, 0.75, 0.2745], ["Al", 0.5, 0.0, 0.2745], ["In", 0.75, 0.25, 0.2745], ["Al", 0.5, 0.5, 0.2745], ["In", 0.75, 0.75, 0.2745], ["As", 0.1142, 0.375, 0.2288], ["As", 0.3858, 0.125, 0.2288], ["As", 0.1142, 0.875, 0.2288], ["As", 0.3858, 0.625, 0.2288], ["As", 0.6142, 0.375, 0.2288], ["As", 0.8858, 0.125, 0.2288], ["As", 0.6142, 0.875, 0.2288], ["As", 0.8858, 0.625, 0.2288], ["Al", 0.0, 0.25, 0.183], ["In", 0.25, 0.0, 0.183], ["Al", 0.0, 0.75, 0.183], ["In", 0.25, 0.5, 0.183], ["Al", 0.5, 0.25, 0.183], ["In", 0.75, 0.0, 0.183], ["Al", 0.5, 0.75, 0.183], ["In", 0.75, 0.5, 0.183], ["As", 0.1142, 0.125, 0.1373], ["As", 0.3858, 0.375, 0.1373], ["As", 0.1142, 0.625, 0.1373], ["As", 0.3858, 0.875, 0.1373], ["As", 0.6142, 0.125, 0.1373], ["As", 0.8858, 0.375, 0.1373], ["As", 0.6142, 0.625, 0.1373], ["As", 0.8858, 0.875, 0.1373], ["Al", 0.9941, 0.0084, 0.0901], ["In", 0.237, 0.2645, 0.0924], ["Al", 0.9944, 0.506, 0.0949], ["In", 0.246, 0.7581, 0.0911], ["Al", 0.5013, 0.0001, 0.0922], ["In", 0.7485, 0.2464, 0.0878], ["Al", 0.4908, 0.5052, 0.0921], ["In", 0.7423, 0.7596, 0.0917], ["As", 0.0884, 0.3786, 0.0496], ["As", 0.3729, 0.1224, 0.0532], ["As", 0.1133, 0.8902, 0.0442], ["As", 0.3791, 0.6325, 0.0451], ["As", 0.5922, 0.3706, 0.0479], ["As", 0.8853, 0.1206, 0.0366], ["As", 0.6211, 0.8904, 0.0432], ["As", 0.8849, 0.6341, 0.0493], ["Al", 0.9482, 0.2705, 0.9843], ["In", 0.2322, 0.037, 0.9997], ["Al", 0.0035, 0.7555, 0.0026], ["In", 0.2077, 0.5274, 0.0103], ["Al", 0.4684, 0.2421, 0.0028], ["In", 0.7755, 0.9723, 0.986], ["Al", 0.5057, 0.7571, 0.0031], ["In", 0.7386, 0.502, 0.0143], ["Si", 0.8916, 0.9042, 0.6359], ["O", 0.0267, 0.1221, 0.796], ["N", 0.9331, 0.1108, 0.5383], ["Hf", 0.7057, 0.6405, 0.7879], ["Si", 0.452, 0.393, 0.6508], ["Hf", 0.8271, 0.1271, 0.7998], ["O", 0.2132, 0.6842, 0.8014], ["Hf", 0.4253, 0.6302, 0.8607], ["O", 0.1158, 0.4737, 0.5705], ["O", 0.9368, 0.2178, 0.6804], ["N", 0.9736, 0.4367, 0.5097], ["Hf", 0.4646, 0.5224, 0.767], ["O", 0.402, 0.3007, 0.6845], ["Hf", 0.2998, 0.7681, 0.631], ["O", 0.213, 0.3312, 0.6216], ["O", 0.7109, 0.1921, 0.6774], ["O", 0.5938, 0.8077, 0.7848], ["O", 0.5565, 0.0306, 0.6304], ["Hf", 0.5501, 0.17, 0.6615], ["Si", 0.527, 0.8661, 0.8232], ["O", 0.134, 0.0048, 0.5421], ["N", 0.8825, 0.6172, 0.5623], ["O", 0.6607, 0.1793, 0.7895], ["Hf", 0.0765, 0.9718, 0.7683], ["Hf", 0.8259, 0.8632, 0.7201], ["O", 0.6054, 0.8743, 0.868], ["O", 0.6683, 0.4866, 0.9449], ["Hf", 0.7424, 0.7141, 0.5733], ["N", 0.8572, 0.3749, 0.8813], ["O", 0.2675, 0.8328, 0.5019], ["O", 0.0897, 0.0666, 0.717], ["Si", 0.3976, 0.0374, 0.7219], ["O", 0.8387, 0.8759, 0.8846], ["Hf", 0.1157, 0.2348, 0.8277], ["O", 0.0781, 0.5399, 0.7542], ["O", 0.6596, 0.397, 0.7812], ["N", 0.2678, 0.9168, 0.8959], ["O", 0.0689, 0.7655, 0.8937], ["Si", 0.2417, 0.047, 0.6421], ["N", 0.8185, 0.7569, 0.7676], ["O", 0.6347, 0.2351, 0.9088], ["O", 0.3044, 0.472, 0.7426], ["Hf", 0.0492, 0.6323, 0.5522], ["Hf", 0.196, 0.8071, 0.8515], ["N", 0.6307, 0.5772, 0.5669], ["O", 0.8247, 0.5107, 0.8008], ["O", 0.5608, 0.5977, 0.8186], ["O", 0.5184, 0.628, 0.9107], ["Si", 0.9265, 0.248, 0.8896], ["Hf", 0.1889, 0.4972, 0.6279], ["Hf", 0.9246, 0.9315, 0.5417], ["O", 0.6551, 0.0908, 0.4744], ["O", 0.5498, 0.4823, 0.6667], ["O", 0.8153, 0.1655, 0.6073], ["Si", 0.5877, 0.1167, 0.9285], ["Hf", 0.8738, 0.8413, 0.8202], ["O", 0.8593, 0.2827, 0.7781], ["N", 0.2579, 0.3097, 0.8007], ["Si", 0.2399, 0.0539, 0.8988], ["O", 0.556, 0.1483, 0.976], ["O", 0.3603, 0.4927, 0.6366], ["O", 0.3031, 0.3415, 0.8833], ["O", 0.9598, 0.5724, 0.9132], ["O", 0.8517, 0.0142, 0.6668], ["O", 0.3359, 0.122, 0.7568], ["Si", 0.1876, 0.212, 0.6003], ["Si", 0.8284, 0.1523, 0.6571], ["N", 0.228, 0.1199, 0.9432], ["Hf", 0.1833, 0.5022, 0.8009], ["N", 0.6952, 0.0152, 0.9261], ["O", 0.4882, 0.9944, 0.813], ["N", 0.3672, 0.4953, 0.8231], ["O", 0.1097, 0.5461, 0.8567], ["O", 0.4784, 0.3405, 0.7567], ["O", 0.4747, 0.4887, 0.5098], ["O", 0.8866, 0.9778, 0.7645], ["Si", 0.857, 0.2195, 0.5624], ["O", 0.2937, 0.8586, 0.5743], ["O", 0.7763, 0.8806, 0.6076], ["Si", 0.7219, 0.9499, 0.8806], ["Hf", 0.6096, 0.8734, 0.6342], ["Hf", 0.7968, 0.4679, 0.5308], ["O", 0.9384, 0.3276, 0.5802], ["Si", 0.0692, 0.1738, 0.6875], ["O", 0.3582, 0.3118, 0.9788], ["O", 0.2729, 0.6749, 0.8875], ["N", 0.1018, 0.1214, 0.4732], ["O", 0.4656, 0.9619, 0.5007], ["Hf", 0.3822, 0.1201, 0.8186], ["O", 0.5132, 0.2997, 0.6215], ["O", 0.5221, 0.087, 0.7159], ["O", 0.9036, 0.8215, 0.9691], ["O", 0.6851, 0.6996, 0.6338], ["O", 0.035, 0.8741, 0.8218], ["O", 0.87, 0.6817, 0.8475], ["O", 0.0422, 0.3911, 0.8139], ["O", 0.091, 0.8201, 0.7328], ["Hf", 0.4364, 0.8892, 0.9059], ["Si", 0.0423, 0.3674, 0.5493], ["N", 0.1523, 0.6743, 0.6129], ["N", 0.767, 0.294, 0.5312], ["O", 0.8781, 0.1569, 0.8566], ["O", 0.8437, 0.4439, 0.7255], ["O", 0.4463, 0.831, 0.9618], ["O", 0.0636, 0.2567, 0.8863], ["O", 0.2894, 0.1127, 0.5994], ["O", 0.1022, 0.667, 0.9777], ["Hf", 0.9393, 0.5073, 0.8522], ["O", 0.7035, 0.5188, 0.4846], ["Hf", 0.8966, 0.7331, 0.9133], ["O", 0.8331, 0.369, 0.9844], ["O", 0.6064, 0.6569, 0.9866], ["O", 0.2281, 0.9117, 0.791], ["Hf", 0.5427, 0.6115, 0.6269], ["O", 0.4202, 0.6445, 0.5774], ["O", 0.4779, 0.0566, 0.9042], ["O", 0.0828, 0.3004, 0.9683], ["O", 0.6084, 0.6184, 0.7381], ["O", 0.1108, 0.6205, 0.4898], ["N", 0.0587, 0.5264, 0.6695], ["N", 0.1232, 0.1347, 0.641], ["O", 0.2394, 0.716, 0.6886], ["O", 0.2251, 0.9126, 0.6462], ["N", 0.9214, 0.802, 0.6712], ["O", 0.7356, 0.688, 0.9208], ["Hf", 0.1347, 0.6087, 0.9171], ["Si", 0.6306, 0.6185, 0.9389], ["Si", 0.3596, 0.3555, 0.8381], ["Hf", 0.2531, 0.7775, 0.751], ["O", 0.936, 0.9248, 0.478], ["Si", 0.574, 0.2854, 0.7906], ["O", 0.8825, 0.212, 0.9362], ["O", 0.4014, 0.6778, 0.7501], ["O", 0.1279, 0.2886, 0.7121], ["Si", 0.0752, 0.1264, 0.5242], ["Hf", 0.4399, 0.8353, 0.5349], ["O", 0.7554, 0.9844, 0.8314], ["O", 0.5697, 0.8313, 0.576], ["Hf", 0.2302, 0.3063, 0.9399], ["Si", 0.7971, 0.4007, 0.7701], ["O", 0.6646, 0.8635, 0.6989], ["O", 0.3315, 0.0755, 0.6794], ["Si", 0.1891, 0.878, 0.54], ["O", 0.9831, 0.9324, 0.6014], ["O", 0.069, 0.8062, 0.5414], ["N", 0.4726, 0.7611, 0.6577], ["Si", 0.507, 0.5953, 0.5394], ["N", 0.1297, 0.2427, 0.5512], ["O", 0.7918, 0.8268, 0.5267], ["N", 0.4161, 0.7976, 0.8455], ["O", 0.2178, 0.4847, 0.9463], ["Hf", 0.0115, 0.4313, 0.7171], ["Hf", 0.7492, 0.3448, 0.9289], ["N", 0.4768, 0.2661, 0.8308], ["Hf", 0.3052, 0.3062, 0.7366], ["O", 0.5075, 0.7034, 0.5066], ["Hf", 0.5254, 0.7722, 0.7222], ["Hf", 0.0703, 0.7021, 0.6739], ["N", 0.2383, 0.1169, 0.8527], ["O", 0.3934, 0.8996, 0.7308]]}, "structure_after_r2scan": {"lattice_angstrom": [[11.771, 0.0, 0.0], [0.0, 11.771, 0.0], [0.0, 0.0, 32.159]], "sites_fractional": [["Al", 0.0177, 0.0146, 0.4452], ["In", 0.2279, 0.2174, 0.4451], ["Al", 0.0329, 0.5079, 0.4632], ["In", 0.2301, 0.721, 0.4499], ["Al", 0.5451, 0.0154, 0.4599], ["In", 0.7488, 0.2291, 0.4678], ["Al", 0.5686, 0.4912, 0.4624], ["In", 0.8022, 0.801, 0.4593], ["As", 0.1221, 0.3836, 0.4103], ["As", 0.4029, 0.1228, 0.4135], ["As", 0.1223, 0.8699, 0.4052], ["As", 0.4065, 0.6183, 0.4167], ["As", 0.6292, 0.3549, 0.4121], ["As", 0.8861, 0.1394, 0.4099], ["As", 0.6276, 0.8691, 0.4134], ["As", 0.8989, 0.6289, 0.4178], ["Al", 0.002, 0.2562, 0.365], ["In", 0.2601, 0.004, 0.3654], ["Al", 0.9996, 0.7481, 0.3647], ["In", 0.2641, 0.5097, 0.3665], ["Al", 0.5021, 0.2516, 0.3654], ["In", 0.7529, 0.005, 0.3669], ["Al", 0.5032, 0.7492, 0.3676], ["In", 0.7549, 0.5029, 0.3698], ["As", 0.1142, 0.125, 0.3203], ["As", 0.3858, 0.375, 0.3203], ["As", 0.1142, 0.625, 0.3203], ["As", 0.3858, 0.875, 0.3203], ["As", 0.6142, 0.125, 0.3203], ["As", 0.8858, 0.375, 0.3203], ["As", 0.6142, 0.625, 0.3203], ["As", 0.8858, 0.875, 0.3203], ["Al", 0.0, 0.0, 0.2745], ["In", 0.25, 0.25, 0.2745], ["Al", 0.0, 0.5, 0.2745], ["In", 0.25, 0.75, 0.2745], ["Al", 0.5, 0.0, 0.2745], ["In", 0.75, 0.25, 0.2745], ["Al", 0.5, 0.5, 0.2745], ["In", 0.75, 0.75, 0.2745], ["As", 0.1142, 0.375, 0.2288], ["As", 0.3858, 0.125, 0.2288], ["As", 0.1142, 0.875, 0.2288], ["As", 0.3858, 0.625, 0.2288], ["As", 0.6142, 0.375, 0.2288], ["As", 0.8858, 0.125, 0.2288], ["As", 0.6142, 0.875, 0.2288], ["As", 0.8858, 0.625, 0.2288], ["Al", 0.0, 0.25, 0.183], ["In", 0.25, 0.0, 0.183], ["Al", 0.0, 0.75, 0.183], ["In", 0.25, 0.5, 0.183], ["Al", 0.5, 0.25, 0.183], ["In", 0.75, 0.0, 0.183], ["Al", 0.5, 0.75, 0.183], ["In", 0.75, 0.5, 0.183], ["As", 0.1142, 0.125, 0.1373], ["As", 0.3858, 0.375, 0.1373], ["As", 0.1142, 0.625, 0.1373], ["As", 0.3858, 0.875, 0.1373], ["As", 0.6142, 0.125, 0.1373], ["As", 0.8858, 0.375, 0.1373], ["As", 0.6142, 0.625, 0.1373], ["As", 0.8858, 0.875, 0.1373], ["Al", 0.9947, 0.0021, 0.0908], ["In", 0.2379, 0.2637, 0.0928], ["Al", 0.9964, 0.5044, 0.0946], ["In", 0.2466, 0.7574, 0.0902], ["Al", 0.4971, 0.0011, 0.0908], ["In", 0.7472, 0.244, 0.0886], ["Al", 0.4932, 0.5005, 0.0905], ["In", 0.742, 0.7582, 0.0911], ["As", 0.0833, 0.37, 0.0494], ["As", 0.3643, 0.1207, 0.0512], ["As", 0.112, 0.8896, 0.0426], ["As", 0.3726, 0.6233, 0.0437], ["As", 0.5916, 0.3602, 0.0451], ["As", 0.8735, 0.1046, 0.0398], ["As", 0.61, 0.8788, 0.0415], ["As", 0.8862, 0.6312, 0.0492], ["Al", 0.9585, 0.2401, 0.9897], ["In", 0.2016, 0.0608, 0.9993], ["Al", 0.0058, 0.7495, 0.0019], ["In", 0.2029, 0.5136, 0.009], ["Al", 0.4616, 0.2302, 0.9988], ["In", 0.7661, 0.9572, 0.9866], ["Al", 0.5015, 0.7399, 0.0003], ["In", 0.7525, 0.4844, 0.0161], ["Si", 0.8876, 0.898, 0.6358], ["O", 0.0316, 0.1036, 0.7954], ["N", 0.9402, 0.1053, 0.5382], ["Hf", 0.7008, 0.618, 0.7848], ["Si", 0.4518, 0.3817, 0.6486], ["Hf", 0.8314, 0.1123, 0.8007], ["O", 0.2076, 0.6648, 0.7973], ["Hf", 0.4272, 0.6031, 0.8619], ["O", 0.1228, 0.4661, 0.5702], ["O", 0.9351, 0.2138, 0.6786], ["N", 0.9817, 0.4362, 0.5102], ["Hf", 0.456, 0.507, 0.7652], ["O", 0.4066, 0.2906, 0.6836], ["Hf", 0.3019, 0.7585, 0.6301], ["O", 0.2032, 0.3232, 0.6249], ["O", 0.7078, 0.1864, 0.6747], ["O", 0.5984, 0.7803, 0.7842], ["O", 0.5476, 0.0192, 0.63], ["Hf", 0.5466, 0.1618, 0.6593], ["Si", 0.5317, 0.8382, 0.8225], ["O", 0.1374, 0.9963, 0.5422], ["N", 0.8872, 0.6117, 0.5612], ["O", 0.6613, 0.1655, 0.7911], ["Hf", 0.0721, 0.9531, 0.7673], ["Hf", 0.8197, 0.8492, 0.72], ["O", 0.6097, 0.8541, 0.8669], ["O", 0.6926, 0.4732, 0.9478], ["Hf", 0.7487, 0.7091, 0.5731], ["N", 0.865, 0.3555, 0.8855], ["O", 0.2726, 0.8296, 0.4999], ["O", 0.0742, 0.048, 0.7153], ["Si", 0.398, 0.0274, 0.7251], ["O", 0.8385, 0.8632, 0.8841], ["Hf", 0.1178, 0.2153, 0.8292], ["O", 0.0664, 0.4916, 0.7547], ["O", 0.6621, 0.3801, 0.7795], ["N", 0.2675, 0.8948, 0.8896], ["O", 0.0642, 0.7518, 0.8942], ["Si", 0.2429, 0.0418, 0.6445], ["N", 0.8165, 0.7375, 0.7657], ["O", 0.6422, 0.2225, 0.9092], ["O", 0.3026, 0.4515, 0.7397], ["Hf", 0.0533, 0.6218, 0.5498], ["Hf", 0.1861, 0.7794, 0.8496], ["N", 0.6416, 0.569, 0.5635], ["O", 0.8252, 0.491, 0.8008], ["O", 0.5583, 0.5754, 0.817], ["O", 0.5236, 0.5796, 0.9103], ["Si", 0.9359, 0.2298, 0.8925], ["Hf", 0.1888, 0.4907, 0.628], ["Hf", 0.9334, 0.9252, 0.5401], ["O", 0.6606, 0.0864, 0.475], ["O", 0.556, 0.4667, 0.6619], ["O", 0.8162, 0.1615, 0.6055], ["Si", 0.5844, 0.1045, 0.9244], ["Hf", 0.8682, 0.8217, 0.8191], ["O", 0.8636, 0.266, 0.7767], ["N", 0.249, 0.3003, 0.7991], ["Si", 0.2419, 0.0318, 0.8953], ["O", 0.5371, 0.129, 0.9705], ["O", 0.3605, 0.4829, 0.6362], ["O", 0.2995, 0.3278, 0.8814], ["O", 0.9535, 0.5604, 0.9138], ["O", 0.8511, 0.0106, 0.6655], ["O", 0.3503, 0.1079, 0.7635], ["Si", 0.1873, 0.2044, 0.6018], ["Si", 0.8262, 0.1469, 0.6552], ["N", 0.2548, 0.0984, 0.939], ["Hf", 0.174, 0.4824, 0.8012], ["N", 0.6872, 0.9986, 0.9253], ["O", 0.4929, 0.9637, 0.8092], ["N", 0.3616, 0.4804, 0.8212], ["O", 0.0976, 0.5496, 0.8537], ["O", 0.4775, 0.3261, 0.7566], ["O", 0.4844, 0.48, 0.5069], ["O", 0.8824, 0.9606, 0.7651], ["Si", 0.8629, 0.2142, 0.5612], ["O", 0.2969, 0.8461, 0.5729], ["O", 0.7706, 0.8754, 0.6088], ["Si", 0.721, 0.9352, 0.88], ["Hf", 0.6058, 0.864, 0.6331], ["Hf", 0.7962, 0.4656, 0.5298], ["O", 0.9466, 0.3191, 0.58], ["Si", 0.0645, 0.1578, 0.6865], ["O", 0.3567, 0.3061, 0.9738], ["O", 0.2703, 0.6493, 0.8867], ["N", 0.108, 0.1153, 0.4732], ["O", 0.4724, 0.9561, 0.5006], ["Hf", 0.4047, 0.0959, 0.8267], ["O", 0.5064, 0.2876, 0.6179], ["O", 0.5195, 0.0777, 0.7134], ["O", 0.9011, 0.8098, 0.9687], ["O", 0.6867, 0.6891, 0.6323], ["O", 0.0303, 0.8495, 0.8198], ["O", 0.861, 0.6668, 0.8475], ["O", 0.0407, 0.3714, 0.8235], ["O", 0.0883, 0.8031, 0.7303], ["Hf", 0.4371, 0.8743, 0.902], ["Si", 0.0487, 0.361, 0.5488], ["N", 0.1516, 0.6661, 0.6114], ["N", 0.7745, 0.2912, 0.53], ["O", 0.8938, 0.1435, 0.8564], ["O", 0.8379, 0.4288, 0.7238], ["O", 0.4519, 0.8057, 0.9553], ["O", 0.0745, 0.2353, 0.8913], ["O", 0.296, 0.112, 0.6038], ["O", 0.1035, 0.6577, 0.9769], ["Hf", 0.9332, 0.4912, 0.8534], ["O", 0.7098, 0.5135, 0.4819], ["Hf", 0.8892, 0.7205, 0.9138], ["O", 0.8488, 0.3465, 0.9881], ["O", 0.6006, 0.6364, 0.9866], ["O", 0.2229, 0.8923, 0.7893], ["Hf", 0.5478, 0.5985, 0.6239], ["O", 0.4282, 0.6279, 0.5744], ["O", 0.4835, 0.0486, 0.8921], ["O", 0.1034, 0.219, 0.9791], ["O", 0.6025, 0.5994, 0.7355], ["O", 0.1179, 0.6145, 0.4876], ["N", 0.0564, 0.5212, 0.6691], ["N", 0.1197, 0.1208, 0.6401], ["O", 0.2378, 0.7051, 0.6863], ["O", 0.238, 0.9063, 0.6463], ["N", 0.9163, 0.7947, 0.6706], ["O", 0.727, 0.6798, 0.9213], ["Hf", 0.1273, 0.5939, 0.917], ["Si", 0.6325, 0.5966, 0.94], ["Si", 0.3544, 0.34, 0.8356], ["Hf", 0.2508, 0.7627, 0.7489], ["O", 0.9401, 0.9196, 0.4766], ["Si", 0.574, 0.272, 0.7901], ["O", 0.893, 0.1903, 0.9389], ["O", 0.3974, 0.6635, 0.7479], ["O", 0.1267, 0.269, 0.7108], ["Si", 0.0821, 0.1204, 0.5241], ["Hf", 0.444, 0.8262, 0.5322], ["O", 0.7547, 0.9746, 0.8317], ["O", 0.5681, 0.8204, 0.5753], ["Hf", 0.227, 0.2822, 0.9371], ["Si", 0.7992, 0.3833, 0.7689], ["O", 0.659, 0.8513, 0.6983], ["O", 0.3133, 0.0739, 0.6873], ["Si", 0.194, 0.8698, 0.5387], ["O", 0.9803, 0.9187, 0.6009], ["O", 0.0747, 0.7972, 0.5396], ["N", 0.4732, 0.7446, 0.6562], ["Si", 0.516, 0.5863, 0.5363], ["N", 0.1374, 0.2359, 0.5514], ["O", 0.7972, 0.8242, 0.5272], ["N", 0.4244, 0.7702, 0.8469], ["O", 0.18, 0.4518, 0.946], ["Hf", 0.0028, 0.4074, 0.7102], ["Hf", 0.7603, 0.324, 0.9334], ["N", 0.4762, 0.2557, 0.8301], ["Hf", 0.3044, 0.2848, 0.736], ["O", 0.5162, 0.6961, 0.5042], ["Hf", 0.5224, 0.756, 0.7201], ["Hf", 0.0666, 0.6964, 0.671], ["N", 0.2445, 0.1014, 0.8504], ["O", 0.3953, 0.8874, 0.7297]]}, "definitions": "The barrier for holes is the channel's valence edge less the insulator's, and that for electrons is the insulator's conduction edge less the channel's. By our own rule, the glass's valence edge passes over one filled level for every 20 anions, which in oxides usually puts it 0.2 to 0.7 eV under the highest, and with nitrogen can put it further. Its conduction edge passes over up to as many empty levels that are spread over fewer than ten atoms.", "run_times": ["r²SCAN and HSE06 on the channel's crystal in our DFT code (8 atoms): 322 s on 16 vCPUs (Intel Xeon).", "melt, quench and vibrations of the glass with PET-MAD, 6 runs (107 atoms): 1,753 to 2,466 s each on 4 vCPUs (AMD EPYC).", "r²SCAN relaxation of the glass in our DFT code, 6 runs (107 atoms): 233 to 1,098 s each on 16 vCPUs (Intel Xeon).", "levels of the glass in our DFT code, once with HSE06 and twice with dielectric-dependent PBE0, 6 runs (107 atoms): 593 to 858 s each on 16 vCPUs (Intel Xeon).", "melt and quench of the insulator on the channel with PET-MAD, 10 runs (248 atoms): 673 to 1,299 s each on 16 vCPUs (AMD EPYC, Intel Xeon).", "r²SCAN relaxation of the stack in our DFT code, 10 runs (248 atoms): 356 to 1,072 s each on 16 vCPUs (AMD EPYC, Intel Xeon)."]}